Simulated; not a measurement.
{"formula": "Mg4ZnGa2", "space_group": "R-3m", "property": "Bader charges", "method": {"name": "r²SCAN, with Bader's analysis of the density", "program": "our DFT code", "known_error": "In our tests on over 100 crystals, our DFT code's and VASP's mean charges of an element differed by 0.01 e in the median, and by about 0.3 e at most, in perchlorates, where our DFT code's match a calculation with all the electrons."}, "notes": ["Sites are numbered by element in the order of the structure's list, and are given only where an element's atoms differ by 0.05 e or more.", "A Bader charge is not an oxidation state: in a salt it's usually smaller, and in an alloy it also counts how the atoms share the space.", "Our own script averages the atoms' charges, and gives any maximum of the density on a bond between two like atoms of a non-metal or metalloid to those atoms.", "Electrons between the atoms, as in an electride, count as an atom's unless the density has a maximum there."], "structure": {"cell": {"a": 4.609, "c": 22.584}, "sites": [["Mg", "6c", 0, 0, 0.1271], ["Mg", "6c", 0, 0, 0.3776], ["Zn", "3a", 0, 0, 0], ["Ga", "6c", 0, 0, 0.2501]], "relaxed_in": "r²SCAN", "starting_structure": "a calculated one from the Alexandria database"}, "values": {"mean_charges_e": {"Mg": 1.5, "Zn": -1.09, "Ga": -2.44}, "charges_of_unlike_sites_e": {"Mg1": 1.47, "Mg2": 1.52}, "mean_basin_volumes_Å3": {"Mg": 7.5, "Zn": 25.3, "Ga": 41.6}}, "ground_state": {"method": "r²SCAN", "program": "our DFT code", "energy_above_hull_meV_per_atom": 68, "magnetic_order": "none"}, "run_times": {"this_property": ["Our DFT code, r²SCAN single point with Bader charges (7 atoms, 864 k-points): 13 s on 4 vCPUs (AMD EPYC)."]}}